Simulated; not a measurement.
{"formula": "Nb2Ni3Pt4", "space_group": "C2/m", "property": "Bader charges", "method": {"name": "r²SCAN, with Bader's analysis of the density", "program": "our DFT code", "known_error": "In our tests on over 100 crystals, our DFT code's and VASP's mean charges of an element differed by 0.01 e in the median, and by about 0.3 e at most, in perchlorates, where our DFT code's match a calculation with all the electrons."}, "notes": ["Sites are numbered by element in the order of the structure's list, and are given only where an element's atoms differ by 0.05 e or more.", "A Bader charge is not an oxidation state: in a salt it's usually smaller, and in an alloy it also counts how the atoms share the space.", "Our own script averages the atoms' charges, and gives any maximum of the density on a bond between two like atoms of a non-metal or metalloid to those atoms.", "Electrons between the atoms, as in an electride, count as an atom's unless the density has a maximum there.", "The values leave out spin–orbit coupling."], "structure": {"cell": {"a": 8.725, "b": 3.846, "c": 8.052, "beta": 110.05}, "sites": [["Nb", "4i", 0.3249, 0, 0.7659], ["Ni", "2a", 0, 0, 0], ["Ni", "4i", 0.3355, 0, 0.4483], ["Pt", "4i", 0.0131, 0, 0.3378], ["Pt", "4i", 0.3373, 0, 0.1113]], "relaxed_in": "r²SCAN", "starting_structure": "a calculated one from the Alexandria database"}, "values": {"mean_charges_e": {"Nb": 1.56, "Ni": -0.02, "Pt": -0.76}, "charges_of_unlike_sites_e": {"Ni1": 0.05, "Ni2": -0.05}, "mean_basin_volumes_Å3": {"Nb": 11.9, "Ni": 11.2, "Pt": 17.4}}, "ground_state": {"method": "r²SCAN", "program": "our DFT code", "energy_above_hull_meV_per_atom": 53, "magnetic_order": "none"}, "run_times": {"this_property": ["Our DFT code, r²SCAN single point with Bader charges (9 atoms, 675 k-points): 16 s on 16 vCPUs (AMD EPYC)."]}}